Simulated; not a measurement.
{"formula": "V2Fe3Ni4", "space_group": "C2/m", "property": "magnetic ground state among collinear orders", "method": {"name": "r²SCAN", "program": "dft", "known_error": "On metals of V to Ni other than oxides and halides in our tests, it told rightly whether a magnet has a net moment or is an antiferromagnet in 82 of 96, made strong magnets' net moments 14% too large on average, and gave moments to 13 of 22 that have no magnetic order. Its competing phases and elements may have used any of our builds. Put on one zero, their energies agreed within 0.13 meV per atom in nine of ten, but about one magnetic run in fifty ended in another state."}, "notes": ["The moments are spins alone, and a site's is that within a sphere whose radius is about 0.4 of its atom's shortest bond.", "A label such as Fe1 counts that element's sites, in the structure's order.", "Moments that are too large can reverse the polarisation's sign, as they do in iron.", "r²SCAN puts the magnetic metals Cr, Fe and Co too low in energy beside many of their compounds, so one that has been made can seem unstable, most of all where that element is among its competing phases.", "In our tests r²SCAN made most magnetic metals' net moments too large, a few by over half. A weak moment can be several times too large, and even a large one may not be real."], "caution": "Some of these results are doubtful; see the notes after them.", "values": {"magnetic_order": "ferrimagnetic", "kind_of_order_is_decided_in_this_method": true, "net_moment_μB_per_formula_unit": 6.64, "magnetisation_T": 0.75, "site_moments_μB": {"V": -1.32, "Fe1": 2.71, "Fe2": 2.8, "Ni1": 0.46, "Ni2": 0.45}, "spin_polarisation_at_fermi_level_percent": -36, "list_of_orders": [{"order": "the ground state's order (spins opposed in all of the Fe2–V pairs at 2.50 Å, none of the Fe2–Fe2 pairs at 2.50 Å, all of the Fe1–V pairs at 2.51 Å and all of the Fe2–V pairs at 2.54 Å)", "energy_meV_per_magnetic_atom": 0}, {"order": "spins opposed in all of the Fe2–V pairs at 2.50 Å, all of the Fe2–Fe2 pairs at 2.50 Å, all of the Fe1–V pairs at 2.51 Å and all of the Fe2–V pairs at 2.54 Å", "energy_meV_per_magnetic_atom": 43}, {"order": "spins opposed in all of the Fe2–V pairs at 2.50 Å, all of the Fe2–Fe2 pairs at 2.50 Å, all of the Fe1–V pairs at 2.51 Å and none of the Fe2–V pairs at 2.54 Å (1.0 μB on V)", "energy_meV_per_magnetic_atom": 87}]}, "structure": {"cell": {"a": 8.178, "b": 3.56, "c": 7.569, "beta": 110.33}, "sites": [["V", "4i", 0.3325, 0, 0.7768], ["Fe", "2a", 0, 0, 0], ["Fe", "4i", 0.3367, 0, 0.4423], ["Ni", "4i", 0.0021, 0, 0.6689], ["Ni", "4i", 0.3321, 0, 0.1098]], "relaxed_in": "r²SCAN", "starting_structure": "a calculated one from the Alexandria database"}, "ground_state": {"method": "r²SCAN", "program": "dft", "energy_above_hull_meV_per_atom": 61}, "notes_on_the_results": {"notes": ["By their coarse meshes of k-points, the list's energies can be several meV off.", "The polarisation is averaged over about 0.1 eV, and is negative since it favours the minority spin.", "Spins are opposed in all of the Fe2–V pairs at 2.50 Å and in none of the Fe2–Fe2 pairs at 2.50 Å.", "This is the lowest state found from 30 collinear starts. The list's distances and energies, per V or Fe atom, are from rougher runs with fewer k-points, on the structure relaxed from parallel spins. Some spins of a parallel start turned over by themselves, so there is no relaxed parallel state to compare with. The list leaves out further states, from +120 up."]}}